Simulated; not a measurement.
{"formula": "RbInP2O7", "space_group": "P2_1/c", "property": "band gap under pressure", "method": {"name": "r²SCAN, from cells of slightly less and more volume with the shape and atoms relaxed, at 0 K", "program": "dft", "known_error": "In our tests of r²SCAN on nine mostly stiff crystals without moments, the gap's dE/d ln V was on average 1.0 eV from the measured one and its dE/dP 7 meV per GPa, though a soft crystal's error per GPa can be many times that."}, "notes": ["The remaining notes are on the crystal's structure and ground state.", "The gap in r²SCAN is typically 20 to 30% too narrow, by our tests."], "caution": "Some of these results are doubtful; see the notes after them.", "values": {"gap_slope_with_pressure_meV_per_GPa": 68.7, "gap_slope_with_log_volume_eV": -3.52, "least_direct_gap_slope_with_log_volume_eV": -3.02, "hydrostatic_bulk_modulus_GPa": 51.3}, "structure": {"cell": {"a": 7.553, "b": 10.481, "c": 8.536, "beta": 105.56}, "sites": [["Rb", "4e", 0.1844, 0.1818, 0.0536], ["In", "4e", 0.2362, 0.5992, 0.2573], ["P", "4e", 0.1302, 0.5988, 0.8257], ["P", "4e", 0.4375, 0.6364, 0.6889], ["O", "4e", 0.0067, 0.0016, 0.2215], ["O", "4e", 0.0755, 0.731, 0.7539], ["O", "4e", 0.1371, 0.5913, 0.0022], ["O", "4e", 0.3232, 0.604, 0.5194], ["O", "4e", 0.335, 0.5687, 0.8109], ["O", "4e", 0.3697, 0.0805, 0.7672], ["O", "4e", 0.4528, 0.7217, 0.2302]], "relaxed_in": "r²SCAN", "starting_structure": "a measured one from the Crystallography Open Database"}, "ground_state": {"method": "r²SCAN", "program": "dft", "energy_above_hull_meV_per_atom": 0, "band_gap_eV": 4.84, "magnetic_order": "none"}, "notes_on_the_results": {"notes": ["With 2% less and more volume (steps of 0.02 in ln V), and the shape and atoms relaxed, the pressure changes by +1.07 and −0.98 GPa, which is a bulk modulus of 51.3 GPa. Each 1% of volume changes a by 0.51%, b by 0.27% and c by 0.28%, and the angles too.", "The r²SCAN gap changes by +68 meV when squeezed and by −73 meV when stretched, so dE/d ln V is −3.52 eV and dE/dP is 68.7 meV per GPa.", "The least direct gap changes by +59 meV when squeezed and by −62 meV when stretched, so its dE/d ln V is −3.02 eV and its dE/dP is 59.0 meV per GPa.", "Its elastic constants didn't settle whether the structure is mechanically stable, and these results are for it with its symmetry kept."]}, "run_times": {"this_property": ["r²SCAN relaxation in a fixed cell, 7 runs (44 atoms, 60 k-points): from 48 s (2 steps) to 86 s (6 steps) on 16 vCPUs (Intel Xeon), summing to 8.0 min.", "r²SCAN single point with band energies, 3 runs (44 atoms, bands at 57 k-points): from 17 s (20 k-points) to 30 s (16 k-points) on 16 vCPUs (AMD EPYC), summing to 65 s.", "Together these used 2.4 vCPU-hours."]}}